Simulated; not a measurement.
{"step": "Si3H8* → SiH3SiH2* + SiH3*", "face": "Mo₃Si(110)", "about": "Part of a network of reactions for the thermal atomic layer deposition of Mo3Si on itself. The slab was cut from the crystal at rev-vdW-DF2's lattice (a = 4.891 Å), and is 6.7 Å thick, with its lowest 44% of atoms held and Si outermost. In rev-vdW-DF2 it had the lowest surface energy of 15 endings of 5 low-index faces that aren't polar, each in its smallest cell, at chemical potentials midway between those of the film's equilibria with its two neighbouring solids. In rev-vdW-DF2's tests of this slab with Cl, CO and an adatom, a finer k-mesh than the energies' moved an energy of adsorption by up to 0.008 eV (0.5%), a wider cell (where the site was the same) by 0.005 eV (0.3%), and more held layers by 0.05 eV (3.1%), where the percentages are of those energies' mean size.", "method": "Plane-wave PAW DFT in our DFT code. rev-vdW-DF2 made the structures and vibrations, from starts that learned potentials proposed, and r²SCAN+rVV10, optB88-vdW and RPBE are single points on those structures. optB88-vdW is close kin to rev-vdW-DF2, so their agreement shows little, and RPBE has no dispersion, so it binds large fragments too weakly. A star marks what is adsorbed. Each fragment is alone in its cell on a clean face, where a film that grows is crowded and rough. Energies are electronic, with no zero-point energy unless they say so. The slab is Mo48Si24, with its lowest 32 atoms held, in a cell of 1.35 nm² by 25 Å, with a dipole correction. Its k-mesh is 2×2 shifted for structures and 3×3 shifted for energies, which are extrapolated from a Gaussian smearing of 0.2 eV. Each energy had a search for lower electronic states. rev-vdW-DF2's also tested for a magnet, and the other methods have spin only where it found one. Wavenumbers are with the slab held still, so by the reduced mass the stretch of a bond to one of its atoms is too low, by up to about half where that atom is much the lighter. Reactants and products are each at their lowest found, and apart, from runs that aren't among those timed here. For a metal complex that any cycle doses, a whole silane, H2, O2, O3 and N2O, that is only among the forms in which it lands from the gas. Free molecules and solids were relaxed in rev-vdW-DF2 too, in cells and meshes of their own, and each method has one cutoff for them and the slab. Atoms count as bonded within 1.22 times the sum of their covalent radii plus 0.1 Å, and hollows of different stacking aren't told apart.", "search": "The learned potential PET-MAD began 18 scans and 40 guesses with the bonds half made, and refined the lowest, which it also tried at 24 other places. Another learned potential climbed from 32 copies of the lowest tops. DFT tried 4 of the lowest paths, and a lower one may exist. Moves between sites and conformers are taken to be faster than the step. One calculator jumped between all these structures, which is the likely cause of any warning on its trajectory's energy.", "known_errors": ["Against 15 barriers of small molecules on Ru, Rh, Ir and NiAl, derived from measurements (three are those of functionals that match molecular beams, one of them RPBE), the mean absolute error was 0.41 eV (46% of the mean size) in rev-vdW-DF2, 0.50 (55%) in r²SCAN+rVV10, 0.35 (39%) in optB88-vdW and 0.16 (18%) in RPBE. On average rev-vdW-DF2 put the 7 from the gas 0.56 eV (77%) too low, the 5 splittings on the surface 0.29 eV (31%) too low and the 3 recombinations 0.28 eV (22%) too high. In rev-vdW-DF2, 29 differences between them of over 0.2 eV (0.87 on average) were 58% off, and 86% had the right sign. So rev-vdW-DF2 missed our pass mark (0.2 eV and 25%, with differences under 50% off and 85% right in sign). RPBE met it. Trends between faces are barely tested. No measured case had a halogen, a precursor or a large ligand, or was on Mo or a silicide.", "A random 162 steps were searched again on PET-MAD alone, about three times as hard and from another seed. In rev-vdW-DF2 its top was over 0.1 eV lower (about 14% of a typical barrier) in 24, and that much higher in 11. Only 10 of the lower ones were converged saddles that lead to the products, and those were at most 0.5 eV lower.", "As a test of the program alone, VASP made r²SCAN+rVV10 single points on the same structures for 1099 steps of smaller fragments without spin. Its barriers differed from our DFT code's by a mean 0.004 eV (0.6% of their mean size), and by at most 0.03."], "outcome": "The top is a saddle that was converged on DFT's forces, with a negative curvature along its mode. DFT relaxations from its two sides gave the structures before and after it. Those could stop at 0.05 eV/Å, so either may be a shelf and no true minimum.", "top_above_the_reactants_eV": {"rev-vdW-DF2": 0.46, "r²SCAN+rVV10": 0.47, "optB88-vdW": 0.43, "RPBE": 0.39, "range": "0.08 eV, 18% of their mean size (0.04 eV without RPBE)"}, "top_above_the_free_molecule_eV": {"rev-vdW-DF2": -1.7, "r²SCAN+rVV10": -1.78, "optB88-vdW": -1.52, "RPBE": -0.56, "range": "1.22 eV, 88% of their mean size (0.26 eV without RPBE)", "signs": "agree"}, "reaction_energy_eV": {"rev-vdW-DF2": -1.11, "r²SCAN+rVV10": -1.31, "optB88-vdW": -0.89, "RPBE": -1.0, "range": "0.42 eV, 39% of their mean size (0.42 eV without RPBE)", "signs": "agree"}, "rates": {"about": "By transition-state theory, at kT/h over the highest in free energy of the top and the two sides, with no tunnelling, diffusion or count of equivalent paths. Where two fragments meet, a constant is per site, and is to be multiplied by both coverages. The adsorbate's atoms vibrate harmonically on a rigid slab, with imaginary modes and those under 50 cm⁻¹ raised to that, which understates the entropy of what is loosely bound.", "°C": [200, 300, 400], "forward": {"rev-vdW-DF2_zero_point_change_to_the_top_eV": 0.01, "rev-vdW-DF2_prefactor_over_the_top_at_300_°C_per_s": "7.9e+12", "log10_rate_constant_per_s": {"rev-vdW-DF2": [7.8, 8.7, 9.4], "r²SCAN+rVV10": [7.7, 8.6, 9.3], "optB88-vdW": [8.1, 9.0, 9.6], "RPBE": [8.5, 9.3, 9.9], "range": [0.8, 0.7, 0.6], "range_without_RPBE": [0.4, 0.4, 0.3]}}, "backward": {"rev-vdW-DF2_zero_point_change_to_the_top_eV": 0.01, "rev-vdW-DF2_prefactor_over_the_top_at_300_°C_per_s": "5.2e+13", "log10_rate_constant_per_s": {"rev-vdW-DF2": [-3.2, -0.2, 1.9], "r²SCAN+rVV10": [-5.5, -2.1, 0.3], "optB88-vdW": [-0.6, 2.0, 3.8], "RPBE": [-1.4, 1.3, 3.2], "range": [4.9, 4.1, 3.5], "range_without_RPBE": [4.9, 4.1, 3.5]}}, "from_the_gas": {"about": "Of an ideal gas that is trapped at every collision, and then either leaves or takes this step, on 15 sites a nm².", "collisions_per_site_and_s_at_10_Pa": [8400.0, 7600.0, 7000.0], "log10_chance_per_collision": {"rev-vdW-DF2": [0.0, 0.0, 0.0], "r²SCAN+rVV10": [0.0, 0.0, 0.0], "optB88-vdW": [0.0, 0.0, 0.0], "RPBE": [-0.8, -1.6, -2.2], "range": [0.8, 1.6, 2.2], "range_without_RPBE": [0.0, 0.0, 0.0]}}}, "in_rev-vdW-DF2": {"apart": {"Si3H8*": "Si to 1 Mo; H to 1 Mo (×3); Si to 2 Mo and 2 Si", "SiH3SiH2*": "Si to 2 Mo and 1 Si; H to 1 Mo (×2); Si to 2 Mo and 2 Si", "SiH3*": "Si to 2 Mo and 2 Si; H to 1 Mo (×2)"}, "along_the_path": {"before": {"eV_against_the_top_on_the_structures_mesh": -0.16, "parting_Si1–Si5_Å": 2.89, "bonded": "Si to 2 Mo and 1 Si; H to 1 Mo (×2); Si to 2 Mo and 2 Si"}, "top": {"eV_against_the_top_on_the_structures_mesh": 0.0, "parting_Si1–Si5_Å": 3.3, "bonded": "Si to 2 Mo and 1 Si; H to 1 Mo (×2); Si to 2 Mo and 2 Si"}, "after": {"eV_against_the_top_on_the_structures_mesh": -0.62, "parting_Si1–Si5_Å": 4.87, "bonded": "Si to 2 Mo and 2 Si (×2); H to 1 Mo (×2)"}}, "at_the_top": {"bonds_to_the_slab_Å": {"Si1–Si(s)": [2.39], "Si1–Mo(s)": [2.65, 3.02], "H4–Mo(s)": [1.86], "Si5–Mo(s)": [2.59, 2.7], "Si5–Si(s)": [2.75, 2.78], "H7–Mo(s)": [1.83]}, "own_bonds_Å": {"Si1–H2": 1.49, "Si1–H3": 1.51, "Si1–H4": 1.64, "Si5–H6": 1.52, "Si5–H7": 1.67, "Si5–Si8": 2.39, "Si8–H9": 1.5, "Si8–H10": 1.5, "Si8–H11": 1.5}, "bader_charge_e": -0.43, "bader_charges_e": {"Si1": 1.66, "Si5": 0.95, "Si8": 1.9}, "work_function_eV": {"clean": 4.7, "with_it": 4.71}, "d_band_centre_of_the_bonded_atoms_when_clean_eV": -0.28, "largest_move_of_a_slab_atom_Å": 0.26, "wavenumbers_cm-1": "101i 51 96 135 154 186 198 237 282 350 399 453 480 488 539 594 603 643 694 841 903 909 963 1252 1360 1422 1509 1972 2048 2096 2116 2127 2135", "structure_Å": "Si1 0.00 0.00 1.80; H2 -0.54 0.84 2.91; H3 0.63 -1.13 2.58; H4 1.37 0.80 1.40; Si5 -2.45 2.21 1.74; H6 -3.63 1.97 2.67; H7 -3.08 3.70 1.32; Si8 -0.92 3.28 3.24; H9 0.52 3.27 2.83; H10 -1.02 2.68 4.60; H11 -1.36 4.71 3.32; Mo(s) -2.03 0.70 -0.33; Mo(s) 1.12 0.86 -0.44; Si(s) -0.48 -1.41 -0.07; Mo(s) -2.88 3.67 -0.50; Si(s) -4.47 1.47 -0.03; Si(s) -0.45 2.84 -0.04"}}, "doubts": ["Some of these results are doubtful; see the notes after them."], "notes_on_the_results": {"doubts": ["On PET-MAD the molecule broke as it landed in 9 of 48 tries, so it probably also has a faster way to split than this one."]}, "run_times": ["a search for a fragment's poses with the learned potential PET-MAD (83 atoms): 602 s on 16 vCPUs (AMD EPYC).", "a search for a step's saddles with the learned potential PET-MAD (83 atoms): 1,119 s on 16 vCPUs (AMD EPYC).", "rev-vdW-DF2 search for a saddle and its ends in our DFT code, with the learned potential PET-MAD choosing the steps, 2 runs (83 atoms): 554 to 832 s each on 16 vCPUs (AMD EPYC).", "rev-vdW-DF2 relaxation of a slab in our DFT code (72 atoms): 31 s on 16 vCPUs (AMD EPYC).", "rev-vdW-DF2 single point on a slab in our DFT code, with a search for lower electronic states, 3 runs (72 to 83 atoms): 15 to 385 s each on 16 vCPUs (AMD EPYC).", "r²SCAN+rVV10 single point on a slab in our DFT code, with a search for lower electronic states, 2 runs (72 to 83 atoms): 108 to 223 s each on 16 vCPUs (AMD EPYC).", "optB88-vdW single point on a slab in our DFT code, with a search for lower electronic states, 2 runs (72 to 83 atoms): 43 to 67 s each on 16 vCPUs (AMD EPYC).", "RPBE single point on a slab in our DFT code, with a search for lower electronic states, 2 runs (72 to 83 atoms): 35 to 50 s each on 16 vCPUs (AMD EPYC).", "searches for saddles and their ends with a learned potential, and not DFT (83 atoms): 27 s on one shared H100.", "rev-vdW-DF2 force constants of an adsorbate by finite differences in our DFT code, 2 runs (83 atoms): 523 to 697 s each on 16 vCPUs (AMD EPYC)."]}